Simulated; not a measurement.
{"property": "adsorption energy", "adsorbate": "aniline", "adsorbate_name": "aniline", "adsorbate_formula": "C6H7N", "surface": "bare amorphous InGaZnO₄", "definition": "The energy of the slab with one adsorbate, less those of the relaxed clean slab and the free adsorbate, so that a negative one means binding. It has no zero-point, thermal or spin–orbit term.", "method": "Plane-wave PAW DFT, with a dipole correction and Gaussian smearing of 0.01 eV, extrapolated to none. r²SCAN+rVV10 relaxed the slabs at a cutoff of 570 eV with the Γ point. rev-vdW-DF2, RPBE-D3, HSE06-D3 and ωB97M-V are self-consistent single points on those structures, at 510 eV (570 for ωB97M-V). D3 is the dftd3 library's, with zero damping for RPBE and Becke–Johnson damping for HSE06. The free adsorbate is in a box, at Γ, relaxed from a conformer that the learned potential OrbMol chose. The DFT code's cutoffs are the middle of a smooth edge, and its single points have its search for lower electronic states. The slab's runs have no spin, and that with the adsorbate was tested for a magnetic state.", "slab": "The slab was cut from a glass that the learned potential PET-MAD-S 1.6 quenched from the melt, and that r²SCAN+rVV10 relaxed to zero stress. Its lower part is held, and carries three split water molecules. That potential placed the water, and annealed the slab, and r²SCAN+rVV10 then chose among several forms. Its cell has 51 O, 12 Zn, 12 In, 12 Ga and 6 H, and one adsorbate on one side, which is 0.86 per nm².", "search": "The learned potential PET-MAD with D3 and another learned potential proposed poses from 240 starts and 64 further moves. DFT took a few steps in 10 trials, and went on to relax 4. The search was for the whole molecule, and didn't look for its reactions, whose products may lie much lower. Starts were put in contact, so a barrier may lie between the gas and a structure here.", "known_errors": "Against 25 measured energies of small molecules on bare MgO, TiO₂ and ZnO, r²SCAN+rVV10 passed our check. It missed them by 0.12 eV on average (20% of their mean), always binding too strongly, and changes between like cases by 0.08 eV (23%). The other methods' errors in the energies were 9% in rev-vdW-DF2, 17% in RPBE-D3, 24% in HSE06-D3 and 19% in ωB97M-V. None of those faces was a glass, so this case counts as unchecked. In 76 adsorptions of molecules on silicon and, less often, its oxide and nitride, mostly weak ones, the mean differences from our values corrected to CCSD(T) were 8% (0.05 eV) for r²SCAN+rVV10, 10% for rev-vdW-DF2, 12% for ωB97M-V, 15% for RPBE-D3 and 17% for HSE06-D3. In 70 random cases, two searches that were at least as thorough as this one differed by over 0.05 eV in five (by up to 1.2 eV, or about 50%), and in a sixth only one of them found a minimum with the molecule whole. So a lower structure is missed in a few per cent or more. In 25 cases, 1.3 to 2 times the area moved the energy by 0.02 eV on average (1%), and 0.19 at most. In 27 cases on nine crystalline faces, a slab half as thick again moved it by 0.01 eV on average (1%) and 0.08 at most, but on rutile TiO₂(110) the thickness moved it by up to 0.3 eV (12%). ", "notes": ["This is one patch of 1.2 nm² of one glass, whose sites differ from each other and from other patches'."], "adsorption_energy_eV": {"r²SCAN+rVV10": -2.05, "rev-vdW-DF2": -1.73, "RPBE-D3": -1.8, "HSE06-D3": -2.06, "ωB97M-V": -2.09}, "agreement": "The 5 functionals agree on the sign. They span 0.36 eV, or 18% of r²SCAN+rVV10's value.", "log10_of_the_desorption_rate_per_s": {"about": "Only an estimate, which takes the binding energy for the barrier. Its prefactor of 1e16 per second is assumed, and could be off by two or three powers of ten. Each 0.1 eV of error in the energy is about another, and r²SCAN+rVV10 mostly binds too strongly, so the true rate is probably higher, and may lie outside the range. A reaction may come first.", "150 °C": {"r²SCAN+rVV10": -8, "range_over_the_functionals": [-9, -5]}, "300 °C": {"r²SCAN+rVV10": -2, "range_over_the_functionals": [-2, 1]}}, "in_r²SCAN+rVV10": {"geometry": {"about": "A bond here is a distance within 0.4 Å of the sum of two covalent radii, or 0.3 Å with H.", "binding": "Its N is bonded to 1 Zn of the surface. It donates 1 hydrogen bond.", "bonds_to_the_surface": {"adsorbate N (which had bonds to 1 C and 2 H) to surface Zn (which had bonds to 3 O)": {"ang": [2.08], "bond_index_ICOBI": [0.22]}}, "hydrogen_bonds_ang": [{"adsorbate N–H···O": 2.06}], "height_of_its_lowest_N_over_the_outermost_O_ang": 0.34, "its_most_changed_bonds_free_and_adsorbed_ang": {"C–N": [[1.39, 1.432]], "N–H": [[1.007, 1.03], [1.007, 1.015]]}, "angles_free_and_adsorbed_deg": {"at its bonded N": [[112.3, 115.4, 115.4], [108.8, 111.8, 114.4]]}, "largest_move_in_the_slab_but_for_H_ang": {"Zn": 0.28}, "shortest_distance_to_its_periodic_images_ang": 5.36}, "parts_of_the_energy_eV": {"straining_the_slab": 0.25, "straining_the_adsorbate": 0.08, "between_its_periodic_images_without_the_slab": 0.0, "joining_the_two_in_those_shapes": -2.38}, "rVV10's_term_within_the_whole_eV": -0.43, "bader_charges_e": {"net_on_the_adsorbate's_atoms": 0.15, "at_its_closest_bonds_before_and_after": {"adsorbate N (which had bonds to 1 C and 2 H)": [-1.15, -1.18], "surface Zn (which had bonds to 3 O)": [1.28, 1.29]}}, "dipole_of_the_free_adsorbate_debye": 1.7, "shift_of_the_vacuum_level_on_adsorption_eV": -1.02, "other_relaxed_structures": [{"binding": "Its N is bonded to 1 In of the surface.", "closest_bonds": ["adsorbate N (which had bonds to 1 C and 2 H) to surface In (which had bonds to 4 O), 2.44 Å"], "energy_from_the_same_zero_eV": -1.9}, {"binding": "1 of its C is bonded to 1 Zn of the surface. It donates 1 hydrogen bond.", "closest_bonds": ["adsorbate C (which had bonds to 2 C and 1 H) to surface Zn (which had bonds to 3 O), 2.30 Å"], "energy_from_the_same_zero_eV": -1.84}], "structure": {"about": "In Å, from the slab's nearest atom, with z along the outward normal.", "cell_ang": [[10.829, 0.0, 0.0], [0.318, 10.751, 0.0], [0.0, 0.0, 32.0]], "adsorbate": ["N 1.73 2.35 0.69", "C 3.08 2.33 1.16", "C 3.70 1.11 1.47", "C 5.05 1.09 1.82", "C 5.77 2.28 1.89", "C 5.13 3.49 1.62", "C 3.80 3.52 1.24", "H 1.19 3.07 1.14", "H 1.24 1.45 0.77", "H 3.12 0.19 1.46", "H 5.53 0.15 2.04", "H 6.82 2.26 2.16", "H 5.68 4.42 1.73", "H 3.33 4.47 1.00"], "nearest_atoms_of_the_slab": ["O 0.00 0.00 0.00", "Zn 1.76 2.86 -1.33", "O 4.07 6.59 0.34", "O 2.89 -1.18 -0.54", "Zn 4.07 0.11 -1.12", "In 5.50 5.79 -0.83", "O 2.12 4.71 -1.63", "Ga -0.51 0.89 -1.54", "O -0.11 2.64 -1.85", "Ga 1.04 -1.19 -0.93", "O 3.09 1.58 -2.15", "O 5.79 0.73 -1.34", "O 7.45 6.06 -0.57", "O 4.93 4.23 -2.04", "Zn 5.13 2.39 -2.00", "O 0.75 -0.23 -2.48", "Ga 3.48 7.76 -0.87"]}}, "orbital_levels_from_the_vacuum_eV": {"about": "A thin slab's edges differ from a thick crystal's, and may be those of either face. An empty level within 1.2 eV of the vacuum is left out.", "r²SCAN+rVV10": {"clean_slab_over_the_whole_zone": {"highest_filled": -7.22, "lowest_empty": -5.28}, "free_adsorbate": {"highest_filled": -5.13}, "with_the_adsorbate_on_the_mesh": {"highest_filled": -6.28, "lowest_empty": -4.25, "shares_of_those_on_the_adsorbate": [0.09, 0.01]}}, "HSE06": {"clean_slab_over_the_whole_zone": {"highest_filled": -8.01, "lowest_empty": -4.99}, "free_adsorbate": {"highest_filled": -5.62}, "with_the_adsorbate_on_the_mesh": {"highest_filled": -6.98, "lowest_empty": -3.95, "shares_of_those_on_the_adsorbate": [0.71, 0.01]}}}, "runs_below": "They are those on the slab with its adsorbate, and any that ran out of memory. The references' had like inputs, and are left out with their warnings. The first steps were stopped after six on purpose, which the DFT code can call a failure.", "run_times": ["relaxations with a learned potential, and not DFT (107 atoms): 48 s on one shared H100.", "search for poses with the learned potential PET-MAD-S 1.6.0 and D3 (107 atoms): 1,643 s on 16 vCPUs (AMD EPYC).", "r²SCAN+rVV10 first steps from several poses in the DFT code, 3 runs (107 atoms): 204 to 394 s each on 8 vCPUs (AMD EPYC).", "r²SCAN+rVV10 relaxation, 4 runs (107 atoms): 98 to 403 s each on 8 vCPUs (AMD EPYC).", "r²SCAN+rVV10 single point, 3 runs (107 atoms): 273 to 381 s each on 8 vCPUs (AMD EPYC).", "rev-vdW-DF2 and RPBE single points (107 atoms): 58 s on 8 vCPUs (AMD EPYC).", "HSE06 single point (107 atoms): 13 s on one H200.", "ωB97M-V single point (107 atoms): 24 s on one H200."]}